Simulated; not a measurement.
{"step": "CH3Br* → CH3* + Br*", "face": "tetragonal MoSi₂(110)", "about": "Part of a network of reactions for the thermal atomic layer deposition of MoSi2 on itself. The slab was cut from the crystal at rev-vdW-DF2's lattice (a = 3.215, c = 7.867 Å), and is 6.8 Å thick, with its lowest 50% of atoms held and Mo and Si outermost. In rev-vdW-DF2 its surface energy is 8% above that of the lowest face that was tried, (112), at chemical potentials midway between those of the film's equilibria with its two neighbouring solids. In rev-vdW-DF2's tests of this slab with Cl, CO and an adatom, a finer k-mesh than the energies' moved an energy of adsorption by up to 0.005 eV (0.2%), a wider cell (where the site was the same) by 0.007 eV (0.3%), and more held layers by 0.04 eV (2.1%), where the percentages are of those energies' mean size. The film is taken to be this form of the crystal, though it may grow in another, or be amorphous.", "method": "Plane-wave PAW DFT in our DFT code. rev-vdW-DF2 made the structures and vibrations, from starts that learned potentials proposed, and r²SCAN+rVV10, optB88-vdW and RPBE are single points on those structures. optB88-vdW is close kin to rev-vdW-DF2, so their agreement shows little, and RPBE has no dispersion, so it binds large fragments too weakly. A star marks what is adsorbed. Each fragment is alone in its cell on a clean face, where a film that grows is crowded and rough. Energies are electronic, with no zero-point energy unless they say so. The slab is Mo28Si56, with its lowest 42 atoms held, in a cell of 1.25 nm² by 25 Å, with a dipole correction. Its k-mesh is 2×2 shifted for structures and 3×3 for energies, which are extrapolated from a Gaussian smearing of 0.2 eV. Each energy had a search for lower electronic states. rev-vdW-DF2's also tested for a magnet, and the other methods have spin only where it found one. Wavenumbers are with the slab held still, so by the reduced mass the stretch of a bond to one of its atoms is too low, by up to about half where that atom is much the lighter. Reactants and products are each at their lowest found, and apart, from runs that aren't among those timed here. Free molecules and solids were relaxed in rev-vdW-DF2 too, in cells and meshes of their own, and each method has one cutoff for them and the slab. Atoms count as bonded within 1.22 times the sum of their covalent radii plus 0.1 Å, and hollows of different stacking aren't told apart.", "search": "The learned potential PET-MAD began 18 scans and 40 guesses with the bonds half made, and refined the lowest, which it also tried at 24 other places. Another learned potential climbed from 32 copies of the lowest tops. DFT tried 3 of the lowest paths, and a lower one may exist. Moves between sites and conformers are taken to be faster than the step. One calculator jumped between all these structures, which is the likely cause of any warning on its trajectory's energy.", "known_errors": ["Against 15 barriers of small molecules on Ru, Rh, Ir and NiAl, derived from measurements (three are those of functionals that match molecular beams, one of them RPBE), the mean absolute error was 0.41 eV (46% of the mean size) in rev-vdW-DF2, 0.50 (55%) in r²SCAN+rVV10, 0.35 (39%) in optB88-vdW and 0.16 (18%) in RPBE. On average rev-vdW-DF2 put the 7 from the gas 0.56 eV (77%) too low, the 5 splittings on the surface 0.29 eV (31%) too low and the 3 recombinations 0.28 eV (22%) too high. In rev-vdW-DF2, 29 differences between them of over 0.2 eV (0.87 on average) were 58% off, and 86% had the right sign. So rev-vdW-DF2 missed our pass mark (0.2 eV and 25%, with differences under 50% off and 85% right in sign). RPBE met it. Trends between faces are barely tested. No measured case had a halogen, a precursor or a large ligand, or was on Mo or a silicide.", "A random 162 steps were searched again on PET-MAD alone, about three times as hard and from another seed. In rev-vdW-DF2 its top was over 0.1 eV lower (about 14% of a typical barrier) in 24, and that much higher in 11. Only 10 of the lower ones were converged saddles that lead to the products, and those were at most 0.5 eV lower.", "As a test of the program alone, VASP made r²SCAN+rVV10 single points on the same structures for 1099 steps of smaller fragments without spin. Its barriers differed from our DFT code's by a mean 0.004 eV (0.6% of their mean size), and by at most 0.03."], "outcome": "The top is a saddle that was converged on DFT's forces, with a negative curvature along its mode. DFT relaxations from its two sides gave the structures before and after it. Those could stop at 0.05 eV/Å, so either may be a shelf and no true minimum.", "top_above_the_reactants_eV": {"rev-vdW-DF2": 0.78, "r²SCAN+rVV10": 0.9, "optB88-vdW": 0.75, "RPBE": 0.95, "range": "0.20 eV, 24% of their mean size (0.15 eV without RPBE)"}, "top_above_the_free_molecule_eV": {"rev-vdW-DF2": -0.07, "r²SCAN+rVV10": 0.02, "optB88-vdW": -0.11, "RPBE": 0.75, "range": "0.86 eV, 362% of their mean size (0.13 eV without RPBE)", "signs": "differ, but only by RPBE's"}, "reaction_energy_eV": {"rev-vdW-DF2": -1.13, "r²SCAN+rVV10": -1.19, "optB88-vdW": -1.15, "RPBE": -0.95, "range": "0.24 eV, 22% of their mean size (0.06 eV without RPBE)", "signs": "agree"}, "rates": {"about": "By transition-state theory, at kT/h over the highest in free energy of the top and the two sides, with no tunnelling, diffusion or count of equivalent paths. Where two fragments meet, a constant is per site, and is to be multiplied by both coverages. The adsorbate's atoms vibrate harmonically on a rigid slab, with imaginary modes and those under 50 cm⁻¹ raised to that, which understates the entropy of what is loosely bound.", "°C": [200, 300, 400], "forward": {"rev-vdW-DF2_zero_point_change_to_the_top_eV": -0.11, "rev-vdW-DF2_prefactor_over_the_top_at_300_°C_per_s": "3.2e+12", "log10_rate_constant_per_s": {"rev-vdW-DF2": [5.3, 6.6, 7.6], "r²SCAN+rVV10": [4.0, 5.6, 6.7], "optB88-vdW": [5.6, 6.9, 7.8], "RPBE": [3.5, 5.1, 6.3], "range": [2.1, 1.8, 1.5], "range_without_RPBE": [1.6, 1.3, 1.1]}}, "backward": {"rev-vdW-DF2_zero_point_change_to_the_top_eV": -0.05, "rev-vdW-DF2_prefactor_over_the_top_at_300_°C_per_s": "2.9e+13", "log10_rate_constant_per_s": {"rev-vdW-DF2": [-6.4, -2.8, -0.3], "r²SCAN+rVV10": [-8.3, -4.4, -1.7], "optB88-vdW": [-6.3, -2.8, -0.3], "RPBE": [-6.3, -2.8, -0.3], "range": [2.0, 1.6, 1.4], "range_without_RPBE": [2.0, 1.6, 1.4]}}, "from_the_gas": {"about": "Of an ideal gas that is trapped at every collision, and then either leaves or takes this step, on 15 sites a nm².", "collisions_per_site_and_s_at_10_Pa": [8300.0, 7500.0, 6900.0], "log10_chance_per_collision": {"rev-vdW-DF2": [-1.6, -1.6, -1.6], "r²SCAN+rVV10": [-2.5, -2.4, -2.3], "optB88-vdW": [-1.1, -1.2, -1.3], "RPBE": [-10.3, -8.8, -7.7], "range": [9.2, 7.6, 6.4], "range_without_RPBE": [1.4, 1.2, 1.0]}}}, "in_rev-vdW-DF2": {"apart": {"CH3Br*": "Br to 1 Mo", "Br*": "Br to 1 Mo", "CH3*": "C to 1 Mo and 1 Si; H to 1 Mo"}, "along_the_path": {"before": {"eV_against_the_top_on_the_structures_mesh": -0.79, "parting_C1–Br5_Å": 1.99, "bonded": "Br to 1 Mo"}, "top": {"eV_against_the_top_on_the_structures_mesh": 0.0, "parting_C1–Br5_Å": 2.62, "bonded": "Br to 1 Mo"}, "after": {"eV_against_the_top_on_the_structures_mesh": -1.84, "parting_C1–Br5_Å": 4.48, "bonded": "C to 1 Mo; Br to 1 Mo"}}, "at_the_top": {"bonds_to_the_slab_Å": {"Br5–Mo(s)": [2.63]}, "own_bonds_Å": {"C1–H2": 1.08, "C1–H3": 1.1, "C1–H4": 1.09}, "bader_charge_e": -0.4, "bader_charges_e": {"C1": -0.15, "H2": 0.06, "H3": 0.01, "H4": 0.06, "Br5": -0.38}, "work_function_eV": {"clean": 4.45, "with_it": 4.53}, "d_band_centre_of_the_bonded_atoms_when_clean_eV": -0.11, "largest_move_of_a_slab_atom_Å": 0.13, "wavenumbers_cm-1": "284i 45 52 115 135 203 234 423 593 709 1300 1356 2897 3101 3194", "structure_Å": "C1 0.00 0.00 2.72; H2 -0.74 -0.76 2.51; H3 0.54 0.53 1.92; H4 0.46 0.03 3.71; Br5 -1.72 1.96 2.54; Mo(s) -2.24 2.37 -0.01"}}, "notes": ["No barrier was sought between the gas and its adsorbed state."], "run_times": ["a search for a fragment's poses with the learned potential PET-MAD (89 atoms): 115 s on 16 vCPUs (Intel Xeon).", "a search for a step's saddles with the learned potential PET-MAD (89 atoms): 1,508 s on 16 vCPUs (AMD EPYC).", "rev-vdW-DF2 search for a saddle and its ends in our DFT code, with the learned potential PET-MAD choosing the steps, 2 runs (89 atoms): 463 to 541 s each on 16 vCPUs (AMD EPYC).", "rev-vdW-DF2 relaxation of a slab in our DFT code (84 atoms): 23 s on 16 vCPUs (AMD EPYC).", "rev-vdW-DF2 single point on a slab in our DFT code, with a search for lower electronic states, 3 runs (84 to 89 atoms): 23 to 317 s each on 16 vCPUs (AMD EPYC).", "r²SCAN+rVV10 single point on a slab in our DFT code, with a search for lower electronic states, 2 runs (84 to 89 atoms): 89 to 129 s each on 16 vCPUs (AMD EPYC).", "optB88-vdW single point on a slab in our DFT code, with a search for lower electronic states, 2 runs (84 to 89 atoms): 34 to 72 s each on 16 vCPUs (AMD EPYC, Intel Xeon).", "RPBE single point on a slab in our DFT code, with a search for lower electronic states, 2 runs (84 to 89 atoms): 37 to 53 s each on 16 vCPUs (AMD EPYC, Intel Xeon).", "searches for saddles and their ends with a learned potential, and not DFT (89 atoms): 44 s on one shared H100.", "rev-vdW-DF2 force constants of an adsorbate by finite differences in our DFT code (89 atoms): 371 s on 16 vCPUs (AMD EPYC)."]}